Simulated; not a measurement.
{"material": "amorphous SiO₂/largely crystalline HfO₂ with an oxide layer of Al", "family": "dipole layers between amorphous silica and largely crystalline hafnia", "design": {"dopant": "Al", "codopant": null, "share": 50}, "added_cations_1e14_per_cm2": {"Al": 7.26}, "method": "Learned potentials made this structure. NEP89 quenched the two films, and PET-MAD relaxed them, and then, with every mass set to 25 u, melted the middle of the stack at 5000 K, held it at 3200 K for 4.5 ps, cooled it to 1400 K in 9 ps and then to 100 K, and relaxed it. r²SCAN at 500 eV (PAW, Γ point, dipole correction) then relaxed it for up to 12 steps, towards 0.12 eV/Å. Atoms tagged 0 stayed where the potentials put them, and those tagged 2 moved as one body. The undoped stacks' and crystalline oxides' values were calculated beforehand in the DFT code, with the same PAW files. A threshold shift is the vacuum step of a blank, which is the same stack with a layer of HfO₂, less this stack's.", "check_against_measurements": "This method missed its check: for six elements, differences between mean shifts were 0.32 V off, where 0.25 was allowed and predicting no change gives 0.44. That supports a large change's direction, and not its size. The other quantities are unchecked. Measured with Al alone, in other stacks: +40 mV for each 10¹⁴/cm² (Suarez-Segovia et al., IEEE Electron Device Letters), and +0.12 V for 0.56 nm of its oxide (Zheng et al., IEEE Transactions on Electron Devices, 2022).", "limits": "There is no silicon channel, gate metal or fixed charge, and the layer was put at the interface by hand. The potentials have no explicit long-range electrostatics. PET-MAD's energies favour large dipoles more than r²SCAN's do, so it probably exaggerates differences between layers. The slab's free faces can set its gap. The melt's height is fixed by an assumed volume for each oxide, which the added thickness mostly repeats.", "note": "This is one small glass. Its step scatters from glass to glass by 0.6 to 1.2 V, depending on the layer, so only the mean of many is a prediction. A state's shares are as the DFT code divides it among the atoms, and another division would give other shares.", "zero_of_the_shifts": "The blank only adds HfO₂ to HfO₂, which should shift nothing, yet its vacuum step lies 0.26 ± 0.05 V from that of the stack with no layer, for an unknown cause. So the zero of these shifts is unsure by about that much, and those from the blank were mostly more negative than the measured ones.", "threshold_shift_of_all_cells_V": {"mean": 0.183, "standard_error": 0.08, "cells": 128, "mean_from_the_stack_with_no_layer": 0.448}, "r2SCAN": {"vacuum_step_hafnia_less_silica_eV": -3.167, "slab_gap_eV": 3.19, "highest_filled_state_shares": {"Si": 0.01, "O": 0.95, "Hf": 0.0, "Al": 0.03}, "lowest_empty_state_shares": {"Si": 0.0, "O": 0.4, "Hf": 0.59, "Al": 0.0}, "threshold_shift_V": 1.383, "largest_force_left_eV_per_angstrom": 0.072, "dopants": {"Al": {"effective_coordination_number": 3.85, "oxygen_bond_angstrom": 1.769, "share_of_its_oxygens_on_Si": 0.32, "share_of_its_oxygens_on_Hf": 0.6}}, "Si_O_Si_bridges": 44, "oxygens_on_one_Si": 8, "O_O_bonds": 0}, "structure_from_the_learned_potentials": {"cell_angstrom": [10.5, 10.5, 29.0], "elements": "Si Si Si O O Si O Si O O O O O Si O Si O Si O O O Si O O Si O O O O O Si Si Si O Si Si O Si O O O O Si O Si O O O O O Si Si O O O Si Si O O O Si O O Si O O O O O O O O O O Hf O Hf Hf Hf O O Hf O O O O O O Hf Hf O Hf Hf O O Hf Hf O O Hf Hf Hf O O O Hf O Hf O Hf Hf O O O O O Hf O O Hf O O O O O O O O O O Hf O O O O O Hf O O Hf O O O Hf O O Al Al Al O Al Al O Al O O O O O Al Al O O O", "tags": "01111111100001010101110111110010001100111110011111000000000100001001011121112222112112211221212212122121211122121112112211112121121122212122222111111111111111111111", "positions_angstrom": [[6.223, 4.49, 6.728], [6.044, 4.514, 9.823], [8.285, 2.584, 10.894], [4.143, 5.529, 12.715], [7.224, 8.377, 15.116], [1.203, 5.603, 10.907], [0.91, 5.035, 9.419], [9.453, 7.301, 11.655], [10.243, 5.889, 11.596], [4.187, 0.811, 6.077], [7.568, 8.087, 6.179], [6.368, 3.982, 8.256], [7.666, 4.291, 5.98], [2.615, 9.68, 12.921], [9.73, 7.758, 7.66], [4.551, 1.374, 12.168], [4.166, 2.169, 8.272], [7.469, 1.302, 13.338], [9.373, 4.705, 7.914], [8.474, 2.297, 12.497], [9.521, 6.776, 15.535], [10.188, 8.115, 16.108], [4.89, 8.663, 6.532], [1.272, 10.327, 13.532], [8.322, 8.877, 14.072], [6.139, 6.096, 10.269], [8.373, 7.168, 10.478], [6.632, 9.115, 10.666], [3.679, 10.112, 8.371], [10.27, 10.38, 7.388], [7.262, 10.293, 9.642], [9.988, 9.17, 8.402], [6.169, 7.696, 6.988], [6.127, 0.39, 8.553], [6.864, 7.546, 10.098], [3.745, 4.297, 11.757], [9.416, 6.224, 5.631], [9.2, 7.764, 6.126], [9.603, 3.182, 10.152], [2.141, 4.446, 11.514], [3.136, 8.306, 13.594], [1.373, 6.141, 13.558], [1.371, 8.543, 10.53], [8.571, 9.499, 9.079], [10.389, 3.931, 8.927], [9.697, 9.324, 15.047], [7.881, 1.128, 10.301], [7.094, 3.661, 10.71], [1.963, 7.024, 10.637], [8.096, 10.284, 13.343], [9.216, 4.729, 6.284], [3.746, 9.859, 6.751], [6.428, 7.874, 8.612], [5.076, 3.48, 6.122], [2.205, 9.547, 6.21], [0.645, 10.102, 6.055], [0.906, 2.618, 6.385], [0.977, 9.071, 9.022], [0.717, 1.18, 5.583], [4.532, 4.197, 10.323], [3.995, 2.358, 6.651], [5.842, 6.102, 6.69], [2.51, 2.918, 6.259], [4.596, 0.791, 9.034], [4.405, 0.993, 10.595], [0.59, 2.769, 8.005], [10.373, 3.712, 5.708], [2.388, 9.505, 11.3], [10.183, 8.895, 5.36], [6.851, 6.513, 17.628], [6.11, 1.26, 12.488], [10.451, 8.527, 11.333], [9.863, 4.698, 21.818], [9.85, 8.775, 17.582], [8.221, 4.998, 18.076], [2.611, 6.301, 17.887], [1.114, 0.563, 22.111], [6.363, 8.472, 23.208], [2.859, 3.225, 23.21], [6.363, 9.946, 21.819], [1.17, 3.405, 19.828], [9.923, 2.25, 19.543], [6.362, 1.973, 21.626], [1.082, 0.872, 19.96], [4.66, 8.617, 19.599], [4.611, 1.928, 23.583], [1.113, 1.934, 23.584], [4.747, 0.794, 19.762], [6.285, 2.266, 19.567], [9.863, 3.227, 23.211], [2.864, 9.948, 21.825], [9.862, 7.495, 19.572], [6.36, 3.224, 23.21], [8.046, 6.109, 19.952], [1.113, 7.182, 23.584], [9.866, 8.476, 23.212], [4.548, 9.949, 17.937], [2.863, 1.976, 21.625], [4.66, 6.194, 19.974], [4.613, 0.562, 22.11], [4.61, 5.81, 22.104], [8.151, 10.254, 18.347], [6.366, 7.222, 21.621], [4.712, 3.379, 19.631], [8.109, 1.929, 23.582], [1.15, 10.186, 18.278], [1.251, 7.639, 15.96], [3.002, 2.386, 19.516], [8.114, 7.179, 23.577], [1.112, 5.815, 22.108], [6.294, 7.398, 19.531], [1.109, 4.376, 23.637], [8.105, 0.894, 19.995], [2.82, 0.984, 18.026], [7.974, 3.462, 19.377], [4.611, 4.37, 23.632], [1.145, 4.844, 18.336], [1.15, 6.101, 20.002], [9.869, 1.978, 21.627], [2.864, 8.474, 23.21], [2.756, 8.871, 17.886], [10.084, 3.485, 17.927], [1.395, 0.078, 16.21], [6.531, 9.141, 17.777], [8.111, 4.371, 23.633], [0.7, 4.6, 16.033], [9.865, 9.948, 21.824], [8.191, 8.684, 19.651], [9.867, 0.808, 18.077], [6.362, 4.695, 21.818], [2.946, 7.44, 19.543], [2.75, 3.674, 17.868], [4.614, 7.177, 23.577], [2.862, 7.225, 21.624], [9.874, 7.228, 21.624], [7.156, 1.726, 14.831], [8.112, 5.81, 22.106], [1.027, 8.641, 19.653], [2.86, 4.698, 21.822], [8.113, 0.56, 22.111], [4.615, 9.618, 23.635], [8.111, 9.62, 23.636], [1.115, 9.624, 23.64], [3.621, 4.114, 16.122], [4.641, 8.021, 16.625], [8.699, 7.7, 13.038], [9.936, 3.289, 16.116], [2.917, 1.028, 16.114], [3.058, 6.557, 13.618], [2.874, 2.549, 15.327], [6.826, 2.563, 16.262], [0.596, 6.04, 15.04], [3.358, 6.033, 15.356], [2.993, 7.42, 16.513], [9.904, 6.075, 18.123], [6.865, 1.403, 17.725], [5.44, 3.591, 16.499], [10.086, 1.88, 15.184], [3.77, 0.311, 13.075], [0.313, 0.37, 14.834], [6.345, 7.853, 16.487], [4.014, 2.864, 12.478], [4.453, 0.262, 16.185], [8.182, 3.786, 16.386]]}, "structure_after_r2SCAN": {"cell_angstrom": [10.5, 10.5, 29.0], "elements": "Si Si Si O O Si O Si O O O O O Si O Si O Si O O O Si O O Si O O O O O Si Si Si O Si Si O Si O O O O Si O Si O O O O O Si Si O O O Si Si O O O Si O O Si O O O O O O O O O O Hf O Hf Hf Hf O O Hf O O O O O O Hf Hf O Hf Hf O O Hf Hf O O Hf Hf Hf O O O Hf O Hf O Hf Hf O O O O O Hf O O Hf O O O O O O O O O O Hf O O O O O Hf O O Hf O O O Hf O O Al Al Al O Al Al O Al O O O O O Al Al O O O", "tags": "01111111100001010101110111110010001100111110011111000000000100001001011121112222112112211221212212122121211122121112112211112121121122212122222111111111111111111111", "positions_angstrom": [[6.223, 4.49, 6.728], [6.088, 4.513, 9.81], [8.307, 2.572, 10.878], [4.311, 5.505, 12.716], [7.59, 8.475, 15.265], [1.284, 5.622, 10.883], [0.93, 5.015, 9.434], [9.565, 7.348, 11.712], [10.375, 5.945, 11.656], [4.187, 0.811, 6.077], [7.568, 8.087, 6.179], [6.368, 3.982, 8.256], [7.666, 4.291, 5.98], [2.777, 9.672, 12.876], [9.73, 7.758, 7.66], [4.694, 1.387, 12.18], [4.166, 2.169, 8.272], [7.643, 1.345, 13.382], [9.373, 4.705, 7.914], [8.585, 2.318, 12.472], [9.89, 6.845, 15.701], [10.576, 8.203, 16.198], [4.89, 8.663, 6.532], [1.443, 10.29, 13.538], [8.637, 8.964, 14.17], [6.24, 6.083, 10.258], [8.407, 7.226, 10.614], [6.636, 9.118, 10.665], [3.679, 10.112, 8.371], [10.27, 10.38, 7.388], [7.258, 10.294, 9.634], [9.988, 9.17, 8.402], [6.169, 7.696, 6.988], [6.127, 0.39, 8.553], [6.914, 7.559, 10.097], [3.838, 4.308, 11.746], [9.416, 6.224, 5.631], [9.2, 7.764, 6.126], [9.612, 3.183, 10.145], [2.237, 4.5, 11.534], [3.353, 8.32, 13.548], [1.625, 6.159, 13.656], [1.446, 8.561, 10.504], [8.571, 9.499, 9.079], [10.389, 3.931, 8.927], [10.025, 9.404, 15.163], [7.881, 1.113, 10.324], [7.093, 3.626, 10.722], [2.033, 7.04, 10.575], [8.333, 10.35, 13.441], [9.216, 4.729, 6.284], [3.746, 9.859, 6.751], [6.428, 7.874, 8.612], [5.076, 3.48, 6.122], [2.205, 9.547, 6.21], [0.645, 10.102, 6.055], [0.906, 2.618, 6.385], [0.977, 9.071, 9.022], [0.717, 1.18, 5.583], [4.567, 4.23, 10.293], [3.995, 2.358, 6.651], [5.842, 6.102, 6.69], [2.51, 2.918, 6.259], [4.596, 0.791, 9.034], [4.539, 0.992, 10.616], [0.59, 2.769, 8.005], [10.373, 3.712, 5.708], [2.502, 9.499, 11.267], [10.183, 8.895, 5.36], [7.315, 6.578, 17.762], [6.228, 1.267, 12.63], [10.556, 8.566, 11.355], [10.366, 4.806, 21.919], [10.282, 8.855, 17.684], [8.69, 5.075, 18.2], [3.063, 6.37, 17.968], [1.617, 0.671, 22.212], [6.866, 8.58, 23.309], [3.362, 3.333, 23.311], [6.866, 10.053, 21.92], [1.652, 3.484, 19.931], [10.405, 2.32, 19.643], [6.865, 2.081, 21.726], [1.597, 0.956, 20.048], [5.113, 8.705, 19.695], [5.114, 2.036, 23.684], [1.616, 2.041, 23.684], [5.218, 0.879, 19.859], [6.76, 2.344, 19.659], [10.365, 3.335, 23.312], [3.367, 10.056, 21.926], [10.336, 7.585, 19.67], [6.862, 3.332, 23.311], [8.533, 6.199, 20.066], [1.616, 7.289, 23.685], [10.369, 8.584, 23.313], [5.0, 10.013, 18.007], [3.366, 2.084, 21.726], [5.149, 6.284, 20.075], [5.115, 0.669, 22.211], [5.113, 5.918, 22.205], [8.611, 10.331, 18.439], [6.869, 7.33, 21.722], [5.189, 3.452, 19.73], [8.611, 2.037, 23.683], [1.622, 10.265, 18.348], [1.64, 7.712, 16.061], [3.479, 2.454, 19.586], [8.616, 7.286, 23.678], [1.615, 5.923, 22.209], [6.766, 7.505, 19.632], [1.612, 4.483, 23.738], [8.579, 0.969, 20.095], [3.288, 1.053, 18.076], [8.45, 3.54, 19.503], [5.114, 4.478, 23.732], [1.618, 4.911, 18.438], [1.651, 6.188, 20.107], [10.372, 2.086, 21.728], [3.366, 8.582, 23.311], [3.204, 8.939, 17.964], [10.542, 3.55, 18.042], [1.832, 0.137, 16.249], [6.981, 9.194, 17.905], [8.614, 4.479, 23.734], [1.117, 4.67, 16.165], [10.368, 10.056, 21.925], [8.668, 8.78, 19.763], [10.338, 0.876, 18.194], [6.865, 4.803, 21.919], [3.42, 7.512, 19.62], [3.22, 3.741, 17.948], [5.117, 7.284, 23.678], [3.364, 7.333, 21.724], [10.376, 7.335, 21.725], [7.464, 1.84, 14.882], [8.614, 5.918, 22.207], [1.495, 8.732, 19.738], [3.362, 4.806, 21.923], [8.615, 0.668, 22.212], [5.118, 9.726, 23.736], [8.614, 9.728, 23.737], [1.618, 9.732, 23.741], [4.044, 4.19, 16.174], [5.072, 8.031, 16.771], [8.958, 7.754, 13.169], [10.364, 3.35, 16.233], [3.369, 1.057, 16.138], [3.301, 6.579, 13.633], [3.33, 2.606, 15.408], [7.243, 2.653, 16.338], [0.938, 6.1, 15.168], [3.727, 6.11, 15.392], [3.41, 7.476, 16.573], [10.375, 6.138, 18.255], [7.322, 1.482, 17.809], [5.856, 3.681, 16.597], [10.487, 1.938, 15.315], [3.896, 0.327, 13.079], [0.678, 0.428, 14.909], [6.772, 7.893, 16.623], [4.124, 2.871, 12.453], [4.89, 0.265, 16.237], [8.614, 3.848, 16.518]]}, "run_times": ["melt and quench of 2 cells with the learned potential PET-MAD, 64 runs (164 atoms): 2,243 to 5,578 s each on 4 vCPUs (AMD EPYC, Intel Xeon).", "r²SCAN relaxation, 128 runs (164 atoms): 92 to 671 s each on 16 vCPUs (AMD EPYC, Intel Xeon).", "HSE06 single point, 4 runs (164 atoms): 344 to 856 s each on 16 vCPUs (AMD EPYC, Intel Xeon)."]}